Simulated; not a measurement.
{"formula": "LaNi", "space_group": "Cmcm", "property": "relaxed structure and ground state", "method": {"name": "r²SCAN", "program": "VASP 6.6.1", "in_general": "The crystal is relaxed with density functional theory in VASP, a plane-wave PAW code, using r²SCAN, a meta-GGA functional, with spin. DFT starts from a learned potential's guess (PET-MAD or PET-OMat) where that lies near the starting structure, and from the starting structure too where the guess goes far. A few collinear magnetic orders are tried wherever a moment survives, and the relaxation keeps the starting symmetry unless such an order lowers it. All this is at 0 K, for perfectly ordered crystals, without zero-point energy, spin–orbit coupling, a Hubbard U or long-range dispersion forces. VASP gives the energies, forces and stresses, and our own optimiser moves the atoms and the cell, with the stress corrected for the finite cutoff."}, "structure": {"cell": {"a": 3.819, "b": 10.984, "c": 4.332}, "sites": [["La", "4c", 0, 0.1327, 0.25], ["Ni", "4c", 0, 0.4272, 0.25]], "relaxed_in": "r²SCAN", "starting_structure": "a calculated one from the Materials Project", "before_relaxation": {"space_group": "Cmcm", "cell": {"a": 3.81, "b": 10.904, "c": 4.363}, "sites": [["La", "4c", 0, 0.1335, 0.25], ["Ni", "4c", 0, 0.4272, 0.25]]}}, "values": {"volume_Å3_per_atom": 22.72, "density_g_per_cm3": 7.22, "formation_energy_eV_per_atom": -0.262, "cohesive_energy_eV_per_atom": 4.54, "band_gap_eV": 0.0, "magnetic_order": "none"}, "notes_on_the_results": {"notes": ["Relaxed LaNi: space group Cmcm, 4 atoms in the primitive cell, 22.72 Å³ per atom, 7.22 g/cm³", "Neighbours: La has 7 Ni (6 at 2.96 and 1 at 3.24 Å) and 8 La (2 at 3.63, 2 at 3.82 and 4 at 3.87 Å). Ni has 2 Ni at 2.69 Å and 7 La (6 at 2.96 and 1 at 3.24 Å).", "Formation energy: −0.262 eV per atom, from double hcp La (space group P6_3/mmc) and ferromagnetic fcc Ni (space group Fm-3m).", "Cohesive energy: 4.54 eV per atom, from free atoms. The elements' own are La 3.93, Ni 4.63. These all leave out spin–orbit coupling, which usually lowers a free atom's energy more than a bound one's, and so would probably lower the crystal's cohesive energy by up to about 0.08 eV per atom.", "Magnetism: no moments. No lower state came from starting with parallel or opposed spins.", "Band gap (r²SCAN): none, so it is a metal. The density of states at the Fermi level, averaged over about 0.1 eV, is 0.80 per eV per atom."]}, "run_times": {"this_calculation": ["VASP, r²SCAN single point, 13 runs (light settings): from 74 s (4 atoms, 75 k-points, spin-polarised) to 68 min (8 atoms, 120 k-points, spin-polarised) on 4 vCPUs (Intel Xeon), summing to 4.0 h.", "VASP, r²SCAN single point, 2 runs (8 atoms, 120 k-points, spin-polarised, light settings): 4.9 to 8.4 min each on 16 vCPUs (Intel Xeon).", "The learned potential PET-OMat, finite-difference Hessian to precondition DFT's relaxation, 2 runs (4 atoms): 9 to 14 s each on 4 vCPUs (AMD EPYC).", "VASP, r²SCAN relaxation, 2 runs (4 atoms, 4 steps): 6.8 min (216 k-points) and 17 min (1,200 k-points) on 16 vCPUs.", "VASP, r²SCAN single point with band energies (4 atoms, 480 k-points, bands at 238 k-points): 4.6 min on 16 vCPUs (Intel Xeon).", "Together these used 27 vCPU-hours."]}}